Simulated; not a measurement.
{"formula": "BaMgTaN3", "space_group": "Cmcm", "property": "Bader charges", "method": {"name": "r²SCAN, with Bader's analysis of the density", "program": "our DFT code", "known_error": "In our tests on over 100 crystals, our DFT code's and VASP's mean charges of an element differed by 0.01 e in the median, and by about 0.3 e at most, in perchlorates, where our DFT code's match a calculation with all the electrons."}, "notes": ["Sites are numbered by element in the order of the structure's list, and are given only where an element's atoms differ by 0.05 e or more.", "A Bader charge is not an oxidation state: in a salt it's usually smaller, and in an alloy it also counts how the atoms share the space.", "Our own script averages the atoms' charges, and gives any maximum of the density on a bond between two like atoms of a non-metal or metalloid to those atoms.", "The values leave out spin–orbit coupling.", "The remaining notes are on the crystal's structure and ground state.", "The gap in r²SCAN is typically 20 to 30% too narrow, by our tests."], "values": {"mean_charges_e": {"Ba": 1.4, "Mg": 1.71, "Ta": 2.46, "N": -1.86}, "charges_of_unlike_sites_e": {"N1": -1.79, "N2": -1.89}, "mean_basin_volumes_Å3": {"Ba": 23.4, "Mg": 5.1, "Ta": 10.6, "N": 16.3}}, "structure": {"cell": {"a": 5.757, "b": 10.706, "c": 5.713}, "sites": [["Ba", "4c", 0, 0.24, 0.25], ["Mg", "4c", 0, 0.935, 0.25], ["Ta", "4c", 0, 0.5577, 0.25], ["N", "4c", 0, 0.7347, 0.25], ["N", "8e", 0.2613, 0, 0]], "relaxed_in": "r²SCAN", "starting_structure": "a calculated one from the Alexandria database"}, "ground_state": {"method": "r²SCAN", "program": "our DFT code", "energy_above_hull_meV_per_atom": 1, "magnetic_order": "none"}, "run_times": {"this_property": ["Our DFT code, r²SCAN single point with Bader charges (12 atoms, 240 k-points): 15 s on 4 vCPUs (AMD EPYC)."]}}